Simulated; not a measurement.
{"formula": "Ba2Cu4USe6", "space_group": "P2_1/c", "property": "Bader charges", "method": {"name": "r²SCAN, with Bader's analysis of the density", "program": "our DFT code", "known_error": "In our tests on over 100 crystals, our DFT code's and VASP's mean charges of an element differed by 0.01 e in the median, and by about 0.3 e at most, in perchlorates, where our DFT code's match a calculation with all the electrons."}, "notes": ["Sites are numbered by element in the order of the structure's list, and are given only where an element's atoms differ by 0.05 e or more.", "A Bader charge is not an oxidation state: in a salt it's usually smaller, and in an alloy it also counts how the atoms share the space.", "Our own script averages the atoms' charges, and gives any maximum of the density on a bond between two like atoms of a non-metal or metalloid to those atoms.", "The values leave out spin–orbit coupling.", "The remaining notes are on the crystal's structure and ground state.", "A partly filled 5f shell has several states in r²SCAN, and a calculation can end in one that is up to 0.1 eV per atom above the lowest, with another gap and another ranking of the magnetic orders.", "The ground state's moments on uranium are the spins alone, without the orbital moments that spin–orbit coupling brings. The real moments on uranium, and their order, may be quite different, or they may vanish.", "r²SCAN puts the filled 5f levels of uranium too high and the empty ones too low, so the real gap may be much wider than r²SCAN's.", "r²SCAN can choose the wrong magnetic order, or give one to a crystal that really has none."], "caution": "The crystal's structure or ground state is in some doubt; see the notes after the results.", "values": {"mean_charges_e": {"Ba": 1.47, "Cu": 0.33, "U": 1.89, "Se": -1.03}, "charges_of_unlike_sites_e": {"Se1": -0.99, "Se2": -1.02, "Se3": -1.07}, "mean_basin_volumes_Å3": {"Ba": 27.0, "Cu": 13.6, "U": 20.3, "Se": 29.9}}, "structure": {"cell": {"a": 7.297, "b": 9.875, "c": 8.976, "beta": 107.79}, "sites": [["Ba", "4e", 0.482, 0.2345, 0.3739], ["Cu", "4e", 0.0036, 0.5002, 0.8605], ["Cu", "4e", 0.07, 0.7473, 0.2669], ["U", "2a", 0, 0, 0], ["Se", "4e", 0.1055, 0.2159, 0.5276], ["Se", "4e", 0.2841, 0.5533, 0.3499], ["Se", "4e", 0.2885, 0.5618, 0.7917]], "relaxed_in": "r²SCAN", "starting_structure": "a calculated one from the Materials Project"}, "ground_state": {"method": "r²SCAN", "program": "our DFT code", "energy_above_hull_meV_per_atom": 0, "magnetic_order": "ferromagnetic", "kind_of_order_is_decided_in_this_method": false}, "notes_on_the_results": {"notes": ["The remaining notes are on the crystal's structure and ground state.", "The magnetic order is undecided, since the lowest states are too close to rank with confidence.", "The gap depends on the order: in r²SCAN and on the same k-points, another state, with opposed spins and no net moment, has a gap that is 0.12 eV wider."]}, "run_times": {"this_property": ["Our DFT code, r²SCAN single point with Bader charges, with its SCF unconverged (26 atoms, 72 k-points, spin-polarised): 9.4 min on 16 vCPUs (AMD EPYC).", "Our DFT code, r²SCAN single point with Bader charges (26 atoms, 72 k-points, spin-polarised): 18 min on 32 vCPUs (AMD EPYC).", "Together these used 12 vCPU-hours."]}}